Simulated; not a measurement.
{"formula": "Sc2MoAg", "space_group": "P4/mmm", "property": "relaxed structure and formation energy", "method": {"name": "r²SCAN", "program": "dft", "known_error": "On alloys and other crystals with few anions or none in our tests, it missed measured formation enthalpies by 0.05 eV per atom and volumes by 1.5% on average. Its competing phases and elements may have used any of our builds. Put on one zero, their energies agreed within 0.13 meV per atom in nine of ten, but about one magnetic run in fifty ended in another state."}, "notes": ["A learned potential took the relaxation's first steps, and DFT finished it. No distortion of lower symmetry was looked for, except any that an order of spins or orbitals brings, so the crystal may be unstable against one.", "The hull is built from a list of measured and predicted phases of these elements, in the same method. Most of those were relaxed by a learned potential and then loosely by DFT, which in a few left the potential's cell as it was.", "In our tests the cohesive energies of 22 transition metals missed by 0.4 eV per atom on average, and a compound carries its elements' errors in proportion.", "The states at the Fermi level are averaged over about 0.1 eV.", "The formation energy is relative to hcp Sc (ferromagnetic in r²SCAN, unlike the real metal; the moments lower that metal by about 40 meV per Sc atom), bcc Mo and fcc Ag.", "Our list of phases has no other structure of this formula, so none was compared.", "r²SCAN can give a metal moments that are too large, or that the real one lacks, and can choose the wrong order."], "caution": "Some of these results are doubtful; see the notes after them.", "values": {"formation_energy_eV_per_atom": -0.006, "energy_above_hull_meV_per_atom": 141, "cohesive_energy_eV_per_atom": 4.14, "band_gap_eV": 0.0, "states_at_fermi_level_per_eV_per_atom": 0.81, "unenhanced_sommerfeld_coefficient_mJ_per_K2_per_mol_of_atoms": 1.9, "density_g_per_cm3": 6.39, "volume_Å3_per_atom": 19.07, "magnetic_order": "antiferromagnetic", "kind_of_order_is_decided_in_this_method": true, "net_moment_μB_per_formula_unit": 0.0, "dimensions_of_bonding": 3, "is_polar": false, "nearest_neighbours_Å": {"Sc–Mo": 2.85, "Sc–Ag": 2.99}, "neighbours": {"Sc": "4 Mo at 2.85 Å, 4 Ag at 2.99 Å and 6 Sc (1 at 3.19, 4 at 3.34 and 1 at 3.66 Å)", "Mo": "8 Sc at 2.85 Å, 4 Mo at 3.34 Å and 2 Ag at 3.42 Å", "Ag": "8 Sc at 2.99 Å, 4 Ag at 3.34 Å and 2 Mo at 3.42 Å"}, "lowest_mixture_of_other_formulas": [{"formula": "Sc2Ag", "space_group": "Fd-3m", "share_of_atoms": 0.75, "formation_energy_eV_per_atom": -0.195, "structure_is_from": "Alexandria"}, {"formula": "Mo", "share_of_atoms": 0.25}], "energy_above_that_mixture_meV_per_atom": 141}, "structure": {"cell": {"a": 3.338, "c": 6.849}, "sites": [["Sc", "2g", 0, 0, 0.2331], ["Mo", "1c", 0.5, 0.5, 0], ["Ag", "1d", 0.5, 0.5, 0.5]], "relaxed_in": "r²SCAN", "before_relaxation": {"source": "a calculated one from the Alexandria database", "space_group": "P4/mmm", "cell": {"a": 3.331, "c": 6.951}, "sites": [["Sc", "2g", 0, 0, 0.2306], ["Mo", "1c", 0.5, 0.5, 0], ["Ag", "1d", 0.5, 0.5, 0.5]]}}, "notes_on_the_results": {"notes": ["In its magnetic order, a distortion strains the crystal by up to 0.5%, which is averaged out in the structure that is given."]}, "run_times": {"relaxation_and_ground_state": ["The learned potential PET-MAD, first guess at the structure, which DFT may not use (4 atoms): 13 s on 4 vCPUs (AMD EPYC).", "r²SCAN single point, 12 runs: from 9 s (4 atoms, 432 k-points, light settings) to 31 s (8 atoms, 256 k-points, spin-polarised, light settings) on 4 vCPUs (Intel Xeon), summing to 3.9 min.", "r²SCAN single point (8 atoms, 1,600 k-points, spin-polarised): 54 s on 16 vCPUs (Intel Xeon).", "r²SCAN relaxation, 2 runs (4 atoms, 486 k-points, spin-polarised, 6 steps): 37 to 43 s each on 4 vCPUs (Intel Xeon).", "r²SCAN relaxation, 3 runs (spin-polarised): from 25 s (4 atoms, 2,700 k-points, 5 steps) to 1.9 min (8 atoms, 1,600 k-points, 6 steps) on 16 vCPUs (Intel Xeon), summing to 3.7 min.", "r²SCAN single point, 2 runs (8 atoms, spin-polarised, light settings): 26 s (243 k-points) and 44 s (216 k-points) on 4 vCPUs (Intel Xeon).", "r²SCAN single point with band energies (8 atoms, 1,600 k-points, bands at 250 k-points, spin-polarised): 62 s on 16 vCPUs (Intel Xeon).", "Together these used 1.9 vCPU-hours."]}}